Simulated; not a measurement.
{"formula": "LiAmW2O8", "space_group": "P2/c", "property": "band gap", "method": {"name": "HSE06, without phonons or spin–orbit coupling", "program": "our DFT code", "known_error": "We have no test on such magnets, and in our tests on four magnetic dioxides of actinides HSE06 missed the measured gap by 0.3 eV on average."}, "notes": ["The least direct gap is taken within one spin.", "With americium this gap may depend on the code: in our one test, of its diiodide, VASP's was 0.4 eV narrower than our DFT code's.", "HSE06 with spin–orbit coupling isn't set up here for magnets.", "Spin–orbit coupling, which is left out, splits a partly filled f shell, and may change this gap markedly.", "Coordinates of k are in the reciprocal axes of the conventional cell.", "The remaining notes are on the crystal's structure and ground state.", "Nearly all the compounds of Am from which the hull is built are copies of like elements' compounds, so a missing competing phase is likelier than usual.", "A partly filled 5f shell has several states in r²SCAN, and a calculation can end in one that is up to 0.1 eV per atom above the lowest, with another gap and another ranking of the magnetic orders. In our tests against measurement, r²SCAN bound trivalent americium too weakly, by about 0.8 eV for each Am atom, and tetravalent by 0.4. So it can make americium divalent where it really isn't.", "The ground state's moments on americium are the spins alone, without the orbital moments that spin–orbit coupling brings. In trivalent americium, the usual kind, the orbital moment cancels the spin, so americium may really have no moment.", "r²SCAN puts the filled 5f levels of americium too high and the empty ones too low, so the real gap may be much wider than r²SCAN's, as it was by 1.5 to 2 eV in our tests of three dioxides.", "The ground state's two gaps alone don't show whether spin–orbit coupling has inverted the bands.", "r²SCAN can choose the wrong magnetic order, or give one to a crystal that really has none."], "caution": "The crystal's structure or ground state is in some doubt; see the notes after the results.", "structure": {"cell": {"a": 4.949, "b": 6.124, "c": 11.002, "beta": 112.64}, "sites": [["Li", "2e", 0, 0.2155, 0.25], ["Am", "2f", 0.5, 0.6783, 0.25], ["W", "4g", 0.2668, 0.1711, 0.0221], ["O", "4g", 0.1431, 0.1062, 0.5929], ["O", "4g", 0.2179, 0.35, 0.1388], ["O", "4g", 0.295, 0.3573, 0.901], ["O", "4g", 0.3541, 0.08, 0.3875]], "relaxed_in": "r²SCAN", "starting_structure": "a guess, made by putting other elements into another crystal's structure, with its cell estimated from like compounds, by learned potentials and a fit to DFT's volumes"}, "values": {"band_gap_eV": 2.92, "gap_type": "indirect", "valence_top_at": "zone-boundary point k = (0, 0.5, 0)", "conduction_bottom_at": "zone-boundary point k = (0.5, 0, 0)", "least_direct_gap_eV": 3.03, "least_direct_gap_at": "zone-boundary point k = (0.5, 0, 0)", "band_gap_with_spin_orbit_eV": null}, "ground_state": {"method": "r²SCAN", "program": "our DFT code", "energy_above_hull_meV_per_atom": 10, "band_gap_eV": 0.41, "band_gap_with_spin_orbit_eV": 0.27, "magnetic_order": "ferromagnetic", "kind_of_order_is_decided_in_this_method": false}, "notes_on_the_results": {"notes": ["Both edges belong to the majority spin.", "The remaining notes are on the crystal's structure and ground state.", "The crystal lies 10 meV per atom above another structure of this formula, one built by analogy with a form of LiSmW₂O₈, in space group P-1.", "The magnetic order is undecided, since the lowest states are too close to rank with confidence.", "The gap depends on the order: in r²SCAN and on the same k-points, another state, with opposed spins and no net moment, has a gap that is 0.18 eV wider."]}, "run_times": {"this_property": ["Our DFT code, HSE06 single point with band energies, 2 runs (24 atoms, 30 k-points, bands at 6 k-points, spin-polarised): 10 to 15 min each on 16 vCPUs (Intel Xeon).", "Our DFT code, PBEsol+U single point, 2 runs (24 atoms, 12 k-points, spin-polarised): 32 to 80 s each on 4 vCPUs (Intel Xeon).", "Our DFT code, PBEsol+U search for the lowest filling of the orbitals (24 atoms, 12 k-points, spin-polarised, light settings): 3.4 min on 4 vCPUs (Intel Xeon).", "Together these used 7.2 vCPU-hours."]}}